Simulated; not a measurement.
{"formula": "PbPaCl6", "space_group": "C2/m", "property": "orbital make-up of the electronic states", "method": {"name": "r²SCAN+rVV10, with Löwdin's projections of the states", "program": "our DFT code", "known_error": "In our tests on 61 crystals, our DFT code and VASP agreed within 0.05 eV on a centre and 1 point on a share nine times in ten, but another choice of orbitals often changes a share by 10 to 60% of itself, and typically moves a centre by 0.1 eV, or by 0.3 for an early metal's d and 0.7 for a metal's p."}, "notes": ["Our DFT code projects the states on free atoms' orbitals, made orthogonal by Löwdin's method, and our own script averages over energy, so counts and shares are approximate.", "A shell's centre is the mean energy of the middle 80% of its filled states, over all its element's atoms, and its marks are the means around their 10% and 90% points. Its count includes its share of the bonds, so a formally empty shell has one too.", "Energies are from the valence-band top, and states are counted down to −12 eV, or −17 for Pb 6s, Pb 6p, Pa 6d and Cl 3p. A shell may have gaps between its marks, so its centre is a mean and needn't be a level. Weight in a distant band can pull a mark far out, and the centre too.", "In reality the 5f states of Pa are much changed by spin–orbit coupling and by correlation, which are left out, so their figures are only a rough guide.", "The shares of the highest filled and the lowest empty state are means over any states that are degenerate with them. Those within 0.3 eV can differ, since a flatter band nearby can outweigh that state.", "The rest of the states lies in shells that aren't named, such as most elements' outer s, or in no orbital, as between the atoms. Most metals' empty p shells aren't projected on, so their neighbours' counts and shares take in part of that weight.", "The d shell of Pa is wide enough to take in part of the neighbours' states, so its weight in the filled states can be too high.", "These states are calculated without spin–orbit coupling, which would split Pb 6p, and could mix or swap the make-up of the band edges.", "The remaining notes are on the crystal's structure and ground state.", "Few compounds of Pa have been made, so a missing competing phase is likelier than usual.", "A partly filled 5f shell has several states in r²SCAN, and a calculation can end in one that is up to 0.1 eV per atom above the lowest, with another gap and another ranking of the magnetic orders.", "r²SCAN puts the filled 5f levels of protactinium too high and the empty ones too low, so the real gap may be much wider than r²SCAN's, as it was by 1.5 to 2 eV in our tests of three dioxides.", "The ground state's two gaps alone don't show whether spin–orbit coupling has inverted the bands.", "With spin–orbit coupling a gap in r²SCAN+rVV10 is usually too narrow, unless the bands are inverted, so it needn't be nearer the real one than the gap without.", "r²SCAN+rVV10 can choose the wrong magnetic order, or give one to a crystal that really has none."], "caution": "The crystal's structure or ground state is in some doubt; see the notes after the results.", "structure": {"cell": {"a": 6.946, "b": 10.849, "c": 6.866, "beta": 105.23}, "sites": [["Pb", "2a", 0, 0, 0], ["Pa", "2d", 0, 0.5, 0.5], ["Cl", "4i", 0.2366, 0, 0.7151], ["Cl", "8j", 0.2175, 0.333, 0.7457]], "relaxed_in": "r²SCAN+rVV10", "starting_structure": "a calculated one from the Open Quantum Materials Database"}, "values": {"filled_shells": {"Pb 6s": {"electrons_per_atom": 2.0, "centre_eV": -8.14, "lower_mark_eV": -9.7, "upper_mark_eV": -2.9}, "Pb 6p": {"electrons_per_atom": 1.2, "centre_eV": null, "lower_mark_eV": null, "upper_mark_eV": -4.2}, "Pa 6d": {"electrons_per_atom": 2.1, "centre_eV": null, "lower_mark_eV": null, "upper_mark_eV": -3.8}, "Pa 5f": {"electrons_per_atom": 1.8, "centre_eV": -1.56, "lower_mark_eV": -4.2, "upper_mark_eV": 0.0}, "Cl 3p": {"electrons_per_atom": 5.3, "centre_eV": -4.04, "lower_mark_eV": -5.3, "upper_mark_eV": -3.2}}, "shares_within_0.3_eV_of_the_valence_band_top_percent": {"Pa 5f": 99}, "shares_within_0.3_eV_of_the_conduction_band_bottom_percent": {"Pa 5f": 84, "Cl 3p": 8, "Pb 6p": 4, "the rest": 4}, "shares_of_the_highest_filled_state_percent": {"Pa 5f": 99}, "shares_of_the_lowest_empty_state_percent": {"Pa 5f": 82, "Pb 6p": 10, "Cl 3p": 2, "the rest": 6}, "other_spins_edge_below_the_valence_band_top_eV": 2.53, "other_spins_edge_above_the_conduction_band_bottom_eV": 0.39, "top_and_bottom_have_opposite_spins": false}, "ground_state": {"method": "r²SCAN+rVV10", "program": "our DFT code", "energy_above_hull_meV_per_atom": 54, "magnetic_order": "ferromagnetic", "kind_of_order_is_decided_in_this_method": false}, "notes_on_the_results": {"notes": ["Part of Pb 6p lies far down, among the s bands, which pull its lower mark down to −16.1 eV, and can pull its centre too, which comes out at −6.49 eV, so neither is given as a value.", "Part of Pa 6d lies far down, among the s bands, which pull its lower mark down to −16.4 eV, and can pull its centre too, which comes out at −6.96 eV, so neither is given as a value.", "The remaining notes are on the crystal's structure and ground state.", "The ground state's moments on protactinium are the spins alone, without the orbital moments that spin–orbit coupling brings. The real moments on protactinium, and their order, may be quite different, or they may vanish.", "The magnetic order is undecided, since the lowest states are too close to rank with confidence.", "The gap depends on the order: in r²SCAN+rVV10 and on the same k-points, another state, with opposed spins and no net moment, has a gap that is 0.13 eV wider."]}, "run_times": {"this_property": ["Our DFT code, r²SCAN+rVV10 single point with density of states (8 atoms, 100 k-points, 900-point k-mesh for the density of states, spin-polarised): 89 s on 16 vCPUs (Intel Xeon)."]}}